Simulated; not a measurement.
{"formula": "NbIrSi", "space_group": "P2_1/m", "property": "Bader charges", "method": {"name": "r²SCAN, with Bader's analysis of the density", "program": "our DFT code", "known_error": "In our tests on over 100 crystals, our DFT code's and VASP's mean charges of an element differed by 0.01 e in the median, and by about 0.3 e at most, in perchlorates, where our DFT code's match a calculation with all the electrons."}, "notes": ["Sites are numbered by element in the order of the structure's list, and are given only where an element's atoms differ by 0.05 e or more.", "A Bader charge is not an oxidation state: in a salt it's usually smaller, and in an alloy it also counts how the atoms share the space.", "Our own script averages the atoms' charges, and gives any maximum of the density on a bond between two like atoms of a non-metal or metalloid to those atoms.", "Electrons between the atoms, as in an electride, count as an atom's unless the density has a maximum there.", "The values leave out spin–orbit coupling."], "structure": {"cell": {"a": 6.412, "b": 3.8, "c": 10.969, "beta": 90.63}, "sites": [["Nb", "2e", 0.0181, 0.25, 0.2092], ["Nb", "2e", 0.529, 0.25, 0.1159], ["Nb", "2e", 0.6504, 0.25, 0.4234], ["Ir", "2e", 0.0172, 0.25, 0.5923], ["Ir", "2e", 0.1461, 0.25, 0.9587], ["Ir", "2e", 0.6373, 0.25, 0.7073], ["Si", "2e", 0.2361, 0.25, 0.4148], ["Si", "2e", 0.2738, 0.25, 0.7507], ["Si", "2e", 0.7644, 0.25, 0.9159]], "relaxed_in": "r²SCAN", "starting_structure": "a calculated one from the Alexandria database"}, "values": {"mean_charges_e": {"Nb": 1.32, "Ir": -1.66, "Si": 0.34}, "charges_of_unlike_sites_e": {"Nb1": 1.38, "Nb2": 1.27, "Nb3": 1.31, "Ir1": -1.54, "Ir2": -1.71, "Ir3": -1.73, "Si1": 0.39, "Si2": 0.26, "Si3": 0.36}, "mean_basin_volumes_Å3": {"Nb": 13.3, "Ir": 19.7, "Si": 11.5}}, "ground_state": {"method": "r²SCAN", "program": "our DFT code", "energy_above_hull_meV_per_atom": 50, "magnetic_order": "none"}, "notes_on_the_results": {"notes": ["The remaining notes are on the crystal's structure and ground state.", "The crystal lies 50 meV per atom above another structure of this formula, a measured one (COD 7222610) in space group Pnma."]}, "run_times": {"this_property": ["Our DFT code, r²SCAN single point with Bader charges (18 atoms, 336 k-points): 15 s on 16 vCPUs (AMD EPYC)."]}}